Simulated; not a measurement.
{"material": "amorphous SiO₂/largely crystalline HfO₂ with an oxide layer of 50% Ga and 50% Ti", "family": "dipole layers between amorphous silica and largely crystalline hafnia", "design": {"dopant": "Ga", "codopant": "Ti", "share": 50}, "added_cations_1e14_per_cm2": {"Ga": 3.63, "Ti": 3.63}, "method": "Learned potentials made this structure. NEP89 quenched the two films, and PET-MAD relaxed them, and then, with every mass set to 25 u, melted the middle of the stack at 5000 K, held it at 3200 K for 4.5 ps, cooled it to 1400 K in 9 ps and then to 100 K, and relaxed it. r²SCAN at 500 eV (PAW, Γ point, dipole correction) then relaxed it for up to 12 steps, towards 0.12 eV/Å. Atoms tagged 0 stayed where the potentials put them, and those tagged 2 moved as one body. The undoped stacks' and crystalline oxides' values were calculated beforehand in the DFT code, with the same PAW files. A threshold shift is the vacuum step of a blank, which is the same stack with a layer of HfO₂, less this stack's.", "check_against_measurements": "This method missed its check: for six elements, differences between mean shifts were 0.32 V off, where 0.25 was allowed and predicting no change gives 0.44. That supports a large change's direction, and not its size. The other quantities are unchecked. No measured shift was compared for Ga. Measured with Ti alone, in other stacks: about +0.25 V for 1 nm of its oxide (Maeng et al., Applied Physics Letters 96, 082905, 2010).", "limits": "There is no silicon channel, gate metal or fixed charge, and the layer was put at the interface by hand. The potentials have no explicit long-range electrostatics. PET-MAD's energies favour large dipoles more than r²SCAN's do, so it probably exaggerates differences between layers. The slab's free faces can set its gap. The melt's height is fixed by an assumed volume for each oxide, which the added thickness mostly repeats.", "note": "This is one small glass. Its step scatters from glass to glass by 0.6 to 1.2 V, depending on the layer, so only the mean of many is a prediction. A state's shares are as the DFT code divides it among the atoms, and another division would give other shares.", "zero_of_the_shifts": "The blank only adds HfO₂ to HfO₂, which should shift nothing, yet its vacuum step lies 0.26 ± 0.05 V from that of the stack with no layer, for an unknown cause. So the zero of these shifts is unsure by about that much, and those from the blank were mostly more negative than the measured ones.", "threshold_shift_of_all_cells_V": {"mean": 0.102, "standard_error": 0.063, "cells": 127, "mean_from_the_stack_with_no_layer": 0.364}, "r2SCAN": {"vacuum_step_hafnia_less_silica_eV": -1.479, "slab_gap_eV": 3.552, "highest_filled_state_shares": {"O": 0.95, "Si": 0.0, "Hf": 0.04, "Ti": 0.0, "Ga": 0.0}, "lowest_empty_state_shares": {"O": 0.23, "Si": 0.0, "Hf": 0.06, "Ti": 0.7, "Ga": 0.01}, "threshold_shift_V": 0.731, "largest_force_left_eV_per_angstrom": 0.059, "dopants": {"Ga": {"effective_coordination_number": 3.9, "oxygen_bond_angstrom": 1.857, "share_of_its_oxygens_on_Si": 0.31, "share_of_its_oxygens_on_Hf": 0.69}, "Ti": {"effective_coordination_number": 3.88, "oxygen_bond_angstrom": 1.832, "share_of_its_oxygens_on_Si": 0.44, "share_of_its_oxygens_on_Hf": 0.62}}, "Si_O_Si_bridges": 41, "oxygens_on_one_Si": 14, "O_O_bonds": 0}, "structure_from_the_learned_potentials": {"cell_angstrom": [10.5, 10.5, 29.0], "elements": "O Si Si O Si Si O O O O O O O O Si Si O Si O O Si O Si O O O O O O O O O Si Si Si Si O Si O O O O O O O O O Si Si Si O O Si O Si Si Si O O Si O Si O O O O O O O O Si O O O O Hf O Hf Hf O O Hf O O Hf O O O O O O O O O Hf O O O O Hf Hf O Hf Hf Hf O O Hf O Hf O O Hf Hf Hf O Hf O Hf Hf O Hf O O O O O O O O O O O O Hf O O Hf O O Hf Hf O O O O O O O Ti Ga O O O Ga O Ti O O Ti Ga Ti O O Ga O", "tags": "0011110101001001111010101000011110000011100111111000010001011110000010012121122121112112222211121212122112222122222112121111111221211112222112121111111111111111111111", "positions_angstrom": [[3.792, 8.636, 7.824], [7.759, 6.128, 6.091], [9.606, 3.007, 9.554], [4.816, 9.379, 12.375], [0.254, 8.505, 9.185], [9.444, 9.116, 11.72], [2.529, 9.743, 5.895], [3.964, 5.193, 9.979], [0.84, 8.974, 7.698], [1.598, 8.055, 9.972], [9.82, 1.981, 8.227], [0.315, 0.647, 6.207], [2.942, 6.678, 12.032], [5.934, 2.507, 5.801], [5.158, 8.145, 8.565], [4.627, 9.925, 13.882], [6.919, 2.041, 12.796], [3.217, 1.02, 9.231], [6.105, 9.784, 14.538], [5.305, 6.587, 8.183], [0.877, 0.378, 12.952], [7.894, 6.068, 7.702], [3.555, 5.241, 11.549], [7.062, 10.428, 5.755], [6.333, 2.776, 10.229], [6.581, 5.103, 5.643], [7.075, 1.338, 7.953], [5.059, 8.904, 5.518], [7.426, 7.683, 5.682], [5.186, 8.292, 10.147], [1.025, 0.458, 14.568], [6.114, 0.241, 10.333], [7.404, 2.865, 11.478], [0.003, 4.905, 6.23], [1.467, 10.311, 6.98], [2.9, 5.617, 6.024], [6.392, 8.9, 7.823], [5.436, 4.038, 6.108], [2.378, 4.168, 11.816], [4.623, 7.396, 16.951], [8.839, 4.5, 9.541], [0.161, 3.307, 6.077], [8.515, 2.015, 5.904], [10.448, 7.852, 12.136], [9.858, 10.428, 12.598], [0.55, 3.305, 10.177], [2.862, 2.228, 10.206], [3.777, 1.925, 14.98], [6.081, 1.476, 9.243], [7.073, 1.446, 6.334], [10.377, 5.223, 7.829], [4.625, 1.343, 8.532], [3.629, 8.592, 6.188], [9.684, 7.268, 9.217], [6.535, 8.962, 6.184], [9.963, 1.967, 6.607], [4.356, 5.309, 8.448], [1.219, 1.806, 12.274], [9.2, 5.596, 5.509], [1.739, 2.861, 11.164], [3.508, 10.257, 10.215], [4.929, 9.742, 10.818], [9.891, 9.52, 10.158], [1.372, 5.433, 5.556], [4.016, 4.548, 5.437], [2.956, 5.472, 7.65], [5.168, 4.098, 7.724], [2.117, 0.875, 8.054], [8.837, 3.15, 14.769], [3.246, 7.139, 5.616], [9.157, 5.873, 8.682], [5.193, 2.179, 15.823], [4.278, 7.469, 23.563], [4.196, 3.993, 19.826], [0.78, 10.283, 23.518], [6.377, 0.252, 19.534], [8.975, 3.454, 17.537], [0.78, 3.664, 22.028], [4.28, 8.915, 22.041], [0.614, 6.006, 16.512], [6.032, 5.078, 21.546], [2.344, 4.744, 19.334], [3.183, 5.878, 15.571], [10.12, 1.168, 18.121], [4.279, 3.663, 22.03], [9.019, 6.125, 14.466], [1.895, 9.707, 12.425], [6.032, 10.328, 21.556], [0.779, 5.029, 23.503], [7.777, 10.283, 23.517], [7.782, 5.03, 23.503], [2.53, 5.077, 21.547], [7.763, 3.844, 19.913], [4.168, 0.984, 13.729], [2.613, 10.057, 19.333], [7.777, 2.225, 23.559], [6.236, 6.885, 14.062], [7.777, 7.47, 23.562], [3.049, 1.165, 16.241], [6.028, 6.325, 23.133], [5.835, 5.929, 16.105], [4.277, 2.223, 23.561], [0.78, 8.917, 22.043], [6.954, 2.368, 14.741], [1.744, 4.445, 15.467], [2.53, 2.549, 21.746], [9.53, 7.802, 21.751], [7.779, 8.916, 22.042], [9.528, 10.329, 21.561], [6.058, 4.773, 19.352], [6.028, 7.802, 21.75], [2.529, 10.33, 21.559], [9.529, 6.324, 23.133], [9.528, 1.082, 23.142], [2.529, 6.325, 23.133], [0.77, 9.331, 19.848], [9.391, 2.79, 19.319], [0.779, 2.225, 23.558], [9.439, 7.228, 16.146], [6.029, 1.078, 23.14], [9.131, 8.961, 17.51], [9.454, 9.972, 19.23], [5.465, 4.437, 17.449], [2.652, 3.93, 17.544], [0.682, 3.685, 19.854], [6.065, 6.663, 19.196], [5.655, 1.901, 18.787], [9.528, 2.55, 21.748], [4.283, 10.281, 23.515], [2.949, 1.378, 18.937], [4.28, 5.029, 23.503], [4.492, 9.257, 19.719], [6.387, 4.343, 14.771], [2.592, 9.29, 17.498], [2.417, 7.204, 16.827], [9.53, 5.077, 21.546], [6.027, 2.55, 21.747], [7.778, 3.664, 22.029], [2.53, 7.803, 21.751], [6.338, 9.677, 17.734], [4.107, 2.49, 17.72], [2.529, 1.08, 23.141], [7.747, 9.15, 19.954], [0.779, 7.469, 23.562], [7.603, 6.515, 16.711], [8.417, 8.701, 15.083], [8.752, 2.281, 10.757], [0.559, 4.555, 13.805], [8.168, 1.134, 19.63], [2.056, 9.923, 15.703], [5.427, 8.144, 18.408], [4.874, 4.803, 12.318], [2.336, 6.569, 18.713], [0.693, 2.828, 16.068], [7.197, 8.444, 13.72], [8.009, 1.044, 15.972], [1.724, 8.009, 11.765], [3.096, 3.276, 14.565], [7.927, 8.697, 12.07], [9.33, 4.598, 13.69], [6.334, 5.288, 13.154], [9.645, 2.194, 16.458], [3.449, 9.208, 14.755], [7.791, 4.373, 12.221], [7.699, 9.775, 16.424], [0.972, 8.428, 15.805]]}, "structure_after_r2SCAN": {"cell_angstrom": [10.5, 10.5, 29.0], "elements": "O Si Si O Si Si O O O O O O O O Si Si O Si O O Si O Si O O O O O O O O O Si Si Si Si O Si O O O O O O O O O Si Si Si O O Si O Si Si Si O O Si O Si O O O O O O O O Si O O O O Hf O Hf Hf O O Hf O O Hf O O O O O O O O O Hf O O O O Hf Hf O Hf Hf Hf O O Hf O Hf O O Hf Hf Hf O Hf O Hf Hf O Hf O O O O O O O O O O O O Hf O O Hf O O Hf Hf O O O O O O O Ti Ga O O O Ga O Ti O O Ti Ga Ti O O Ga O", "tags": "0011110101001001111010101000011110000011100111111000010001011110000010012121122121112112222211121212122112222122222112121111111221211112222112121111111111111111111111", "positions_angstrom": [[3.792, 8.636, 7.824], [7.759, 6.128, 6.091], [9.639, 3.018, 9.542], [4.895, 9.385, 12.359], [0.295, 8.478, 9.179], [9.533, 9.122, 11.695], [2.529, 9.743, 5.895], [3.983, 5.196, 9.979], [0.84, 8.974, 7.698], [1.645, 8.004, 9.946], [9.82, 1.981, 8.227], [0.315, 0.647, 6.207], [3.006, 6.672, 12.046], [5.934, 2.507, 5.801], [5.158, 8.145, 8.565], [4.771, 9.96, 13.858], [7.018, 2.072, 12.77], [3.222, 1.012, 9.224], [6.255, 9.798, 14.492], [5.305, 6.587, 8.183], [0.939, 0.396, 12.921], [7.894, 6.068, 7.702], [3.622, 5.241, 11.554], [7.062, 10.428, 5.755], [6.375, 2.787, 10.212], [6.581, 5.103, 5.643], [7.075, 1.338, 7.953], [5.059, 8.904, 5.518], [7.426, 7.683, 5.682], [5.201, 8.296, 10.144], [1.109, 0.54, 14.529], [6.132, 0.251, 10.321], [7.471, 2.893, 11.441], [0.003, 4.905, 6.23], [1.467, 10.311, 6.98], [2.9, 5.617, 6.024], [6.392, 8.9, 7.823], [5.436, 4.038, 6.108], [2.459, 4.153, 11.809], [4.814, 7.533, 16.874], [8.842, 4.492, 9.527], [0.161, 3.307, 6.077], [8.515, 2.015, 5.904], [10.53, 7.854, 12.116], [9.92, 10.424, 12.596], [0.572, 3.365, 10.175], [2.869, 2.238, 10.169], [3.97, 1.999, 14.905], [6.086, 1.486, 9.238], [7.073, 1.446, 6.334], [10.377, 5.223, 7.829], [4.625, 1.343, 8.532], [3.629, 8.592, 6.188], [9.695, 7.264, 9.227], [6.535, 8.962, 6.184], [9.963, 1.967, 6.607], [4.356, 5.309, 8.448], [1.241, 1.821, 12.226], [9.2, 5.596, 5.509], [1.772, 2.886, 11.135], [3.524, 10.256, 10.215], [4.955, 9.749, 10.804], [9.991, 9.533, 10.147], [1.372, 5.433, 5.556], [4.016, 4.548, 5.437], [2.956, 5.472, 7.65], [5.168, 4.098, 7.724], [2.117, 0.875, 8.054], [9.034, 3.226, 14.666], [3.246, 7.139, 5.616], [9.157, 5.873, 8.682], [5.385, 2.246, 15.751], [4.474, 7.618, 23.441], [4.389, 4.121, 19.708], [0.976, 10.432, 23.396], [6.575, 0.378, 19.41], [9.214, 3.562, 17.401], [0.976, 3.812, 21.906], [4.476, 9.064, 21.919], [0.827, 6.106, 16.378], [6.228, 5.227, 21.424], [2.535, 4.875, 19.223], [3.438, 5.962, 15.49], [10.342, 1.277, 18.009], [4.475, 3.811, 21.908], [9.172, 6.201, 14.37], [1.949, 9.725, 12.395], [6.228, 10.477, 21.434], [0.975, 5.178, 23.381], [7.973, 10.431, 23.395], [7.978, 5.178, 23.381], [2.726, 5.226, 21.425], [7.975, 3.972, 19.785], [4.331, 1.021, 13.678], [2.812, 10.174, 19.229], [7.973, 2.374, 23.437], [6.359, 6.921, 13.976], [7.973, 7.618, 23.44], [3.227, 1.251, 16.155], [6.224, 6.474, 23.011], [5.962, 6.026, 16.006], [4.473, 2.372, 23.439], [0.976, 9.065, 21.921], [7.148, 2.451, 14.689], [1.958, 4.544, 15.387], [2.726, 2.697, 21.624], [9.726, 7.951, 21.629], [7.975, 9.065, 21.92], [9.724, 10.478, 21.439], [6.261, 4.891, 19.246], [6.224, 7.951, 21.628], [2.725, 10.478, 21.437], [9.724, 6.472, 23.011], [9.724, 1.23, 23.02], [2.725, 6.473, 23.011], [0.959, 9.461, 19.742], [9.59, 2.91, 19.192], [0.975, 2.374, 23.436], [9.598, 7.291, 16.059], [6.225, 1.226, 23.018], [9.332, 9.049, 17.398], [9.651, 10.085, 19.107], [5.646, 4.537, 17.353], [2.839, 4.042, 17.443], [0.873, 3.82, 19.738], [6.274, 6.774, 19.087], [5.861, 2.034, 18.683], [9.724, 2.699, 21.625], [4.479, 10.43, 23.393], [3.154, 1.488, 18.838], [4.476, 5.177, 23.381], [4.697, 9.382, 19.604], [6.563, 4.409, 14.714], [2.762, 9.398, 17.409], [2.631, 7.326, 16.705], [9.726, 5.226, 21.424], [6.223, 2.698, 21.625], [7.974, 3.813, 21.906], [2.726, 7.952, 21.629], [6.548, 9.798, 17.616], [4.308, 2.614, 17.63], [2.725, 1.228, 23.019], [7.944, 9.275, 19.833], [0.975, 7.618, 23.44], [7.743, 6.636, 16.597], [8.605, 8.76, 14.964], [8.804, 2.272, 10.738], [0.729, 4.659, 13.742], [8.367, 1.254, 19.49], [2.195, 10.037, 15.64], [5.664, 8.267, 18.306], [4.962, 4.823, 12.297], [2.528, 6.689, 18.587], [0.919, 2.908, 15.947], [7.33, 8.466, 13.659], [8.22, 1.119, 15.88], [1.803, 8.013, 11.741], [3.314, 3.363, 14.49], [8.012, 8.694, 11.992], [9.504, 4.678, 13.596], [6.45, 5.312, 13.084], [9.876, 2.272, 16.344], [3.59, 9.256, 14.729], [7.877, 4.402, 12.151], [7.904, 9.849, 16.305], [1.149, 8.527, 15.72]]}, "run_times": ["melt and quench of 2 cells with the learned potential PET-MAD, 64 runs (166 atoms): 3,446 to 5,649 s each on 4 vCPUs (AMD EPYC).", "r²SCAN relaxation, 128 runs (166 atoms): 92 to 744 s each on 16 vCPUs (AMD EPYC, Intel Xeon).", "HSE06 single point, 4 runs (166 atoms): 446 to 1,304 s each on 16 vCPUs (AMD EPYC, Intel Xeon)."]}